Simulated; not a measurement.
{"material": "amorphous Al₆₅Si₃₅ oxynitride with 18% N", "nominal_atomic_percent": {"Al": 25.62, "N": 10.9, "O": 49.67, "Si": 13.8}, "how_its_cells_were_made": "The learned potential PET-MAD-S 1.6 cooled 6 melts of about 101 atoms (starting temperature 3900 to 4300 K) at 85 to 95 K/ps, with its pressure corrected to DFT's, to 45% of their starting temperature, and then to 300 K in a few ps. VASP, in r²SCAN+rVV10 without spin, then relaxed each glass's atoms and volume at 0 K. Springs kept the hot anions from pairing. So fast a quench leaves more disorder than a real glass has, and the composition may really crystallise or unmix.", "cell": "Number 4 of 6. One cell's values scatter about the glass's.", "atoms_in_the_cell": {"Al": 27, "N": 11, "O": 52, "Si": 14}, "structure": {"method": "A learned potential's quench, last relaxed in r²SCAN+rVV10 by our DFT code.", "cubic_cell_side_angstrom": 10.575, "positions_angstrom": {"Al": [[0.67, 7.66, 6.16], [2.39, 6.78, 10.39], [2.13, 0.75, 5.31], [4.62, 8.44, 0.17], [9.15, 7.26, 4.05], [0.56, 2.83, 7.2], [6.05, 0.73, 10.37], [4.13, 3.56, 0.3], [2.95, 0.68, 0.12], [6.82, 5.91, 4.8], [7.31, 7.29, 1.75], [1.73, 3.53, 9.65], [0.99, 6.42, 3.7], [10.48, 5.09, 5.78], [1.44, 4.82, 1.55], [5.39, 10.04, 2.12], [8.0, 0.0, 4.95], [3.85, 6.16, 4.45], [0.02, 0.93, 9.68], [8.69, 10.5, 1.53], [10.48, 7.93, 1.15], [6.11, 8.5, 5.6], [8.6, 9.29, 9.26], [2.24, 3.79, 4.59], [6.15, 9.99, 7.82], [6.84, 3.91, 10.36], [1.59, 8.91, 9.01]], "N": [[1.07, 1.15, 6.73], [8.02, 7.68, 8.39], [4.56, 10.33, 0.31], [3.23, 8.05, 9.25], [7.56, 4.19, 4.88], [2.56, 4.94, 0.03], [5.22, 8.55, 7.2], [1.02, 8.98, 7.27], [7.79, 7.54, 5.28], [9.67, 10.54, 8.46], [0.13, 8.12, 4.43]], "O": [[6.57, 3.31, 2.64], [7.82, 6.66, 0.26], [3.03, 2.36, 10.03], [3.34, 7.54, 1.15], [1.55, 10.53, 9.85], [6.09, 9.9, 4.25], [6.85, 5.95, 2.88], [7.16, 10.01, 6.39], [9.7, 1.26, 0.73], [9.49, 3.92, 6.91], [3.67, 10.52, 5.41], [0.62, 6.37, 1.84], [9.87, 6.57, 6.76], [3.88, 9.36, 2.85], [9.9, 5.66, 4.19], [7.01, 10.11, 9.38], [1.81, 4.77, 3.27], [7.08, 2.87, 7.33], [4.57, 5.05, 3.35], [6.86, 5.07, 9.09], [3.45, 4.68, 5.57], [0.46, 3.5, 0.93], [7.77, 1.6, 4.43], [4.02, 6.0, 7.7], [8.43, 3.52, 0.27], [5.4, 1.81, 5.6], [5.98, 8.39, 1.5], [2.04, 4.08, 7.88], [0.37, 2.57, 9.02], [0.81, 7.67, 10.13], [4.79, 1.07, 3.13], [1.17, 0.09, 4.05], [2.67, 7.23, 3.65], [9.27, 9.22, 0.4], [5.38, 0.97, 8.11], [9.11, 10.18, 3.27], [0.86, 3.6, 5.59], [5.31, 6.92, 5.02], [1.42, 6.17, 5.59], [7.39, 5.6, 6.79], [5.53, 4.77, 0.81], [2.4, 0.97, 1.76], [3.78, 3.15, 1.95], [6.97, 0.34, 1.42], [9.68, 10.21, 5.63], [1.22, 8.86, 2.02], [9.16, 2.97, 2.76], [4.53, 3.41, 7.56], [2.73, 2.17, 4.19], [5.55, 7.3, 9.55], [5.74, 2.52, 10.33], [8.89, 7.69, 2.38]], "Si": [[9.55, 2.89, 1.19], [7.79, 3.0, 3.69], [0.07, 10.4, 7.09], [3.35, 1.81, 2.68], [4.97, 0.53, 4.7], [7.89, 4.02, 6.53], [5.58, 2.25, 7.16], [4.44, 7.51, 8.22], [5.79, 4.71, 2.43], [2.72, 8.39, 2.44], [8.3, 6.99, 6.89], [3.47, 4.58, 7.22], [7.11, 6.62, 9.42], [10.48, 9.76, 4.16]]}}, "density": {"method": "The volume that VASP's r²SCAN+rVV10 gave after the learned potential's quench.", "known_error": "It was 4% from the measured density (root mean square) in 45 oxide glasses and dense films.", "g_per_cm3": 2.96}, "thermal_conductivity": {"method": "Calculated by the harmonic theory of Allen and Feldman, in r²SCAN+rVV10 without spin, by our plane-wave PAW DFT code. That relaxed the cell's atoms again at its volume, to 0.003 eV/Å, and found its force constants by perturbation theory, at 500 eV and Γ. They were interpolated to 4×4×4 wavevectors, with the long-ranged forces of the Born charges. A mode's diffusivity sums its couplings to the others by the heat flux, and we gave that sum's delta function a Gaussian's standard deviation of 1.5 meV, which is four spacings of the lower half of the modes. The modes have Bose–Einstein statistics, and the structure is frozen at every temperature. Anharmonicity, the long free paths of sound waves, any electrons' heat and a film's interfaces are left out.", "known_error": "It usually reads low, and it failed its check on films. For about 55 bulk oxide glasses at room temperature, it gave a median 0.8 of the measured value, and 0.65 to 1.1 for eight in ten. About a quarter of those were measured as diffusivities, which we multiplied by our own heat capacities. For 19 oxide and nitride films the median was 0.8 too, but that range was 0.5 to 1.6, and it predicted the changes between one laboratory's films no better than assuming none. In–Zn and In–Ga–Zn oxides read 0.45 to 0.75, and no oxide of Hf or Zr could be checked. Other temperatures are nearly unchecked, and the cold values can be much lower still, as Si₃N₄'s was at 100 K.", "at_300_k_w_per_m_k": 1.27, "along_x_y_and_z_at_300_k_w_per_m_k": [1.18, 1.34, 1.29], "by_temperature_w_per_m_k": {"100 K": 0.494, "150 K": 0.778, "200 K": 0.994, "250 K": 1.15, "300 K": 1.27, "400 K": 1.43, "500 K": 1.52, "600 K": 1.57}}, "dielectric_response": {"method": "Perturbation theory in r²SCAN+rVV10 by our DFT code, on a shifted 2×2×2 mesh, with the ions' part from the harmonic modes at Γ. One soft mode can dominate that part in a cell.", "known_error": "These weren't themselves checked against measurements. In 356 oxide cells both constants were a median 2% above those of a method in VASP, whose static constant erred by about 25% against measured oxides. That one was 1.6 to 1.8 times too high for five of nine films with much La or Zr, and only 0.4 to 0.6 of the four highest measured constants, those of Nb₂O₅, SrTa₂O₆, LaLuO₃ and a bismuth borate.", "electronic_dielectric_constant": 2.9, "static_dielectric_constant": 7.73, "mean_born_charges_e": {"Al": 2.74, "N": -2.11, "O": -1.84, "Si": 3.21}}, "run_times": ["r²SCAN+rVV10 relaxation, perturbation theory with a field and Allen–Feldman sums in our DFT code (104 atoms): 370 s on 16 vCPUs (AMD EPYC)."]}